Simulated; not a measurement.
{"formula": "Tl5AcTe4", "space_group": "C2/m", "property": "relaxed structure and formation energy", "method": {"name": "r²SCAN+rVV10", "program": "our DFT code", "known_error": "On compounds with a large volume per atom in our tests, it missed measured formation enthalpies by 0.06 eV per atom and volumes by 1.7% on average."}, "notes": ["The values with spin–orbit coupling rest on a further run, with no atom moved. All the others leave it out. In our tests on six compounds, our DFT code and VASP differed by 0.01 eV per atom on average in the coupling's effect on the formation energy.", "The hull is built from a list of measured and predicted phases of these elements, in the same method. Most of those were relaxed by a learned potential and then loosely by DFT, which in a few left the potential's cell as it was.", "Without spin–orbit coupling, which lowers free atoms of Tl, Pb, Bi and Po, the cohesive energy is too high.", "A label such as Tl1 counts that element's sites, in the structure's order.", "The formation energy is relative to hcp Tl, fcc Ac and trigonal Te.", "Our list of phases has no other structure of this formula, so none was compared.", "Actinium has no stable isotope, so this crystal is radioactive.", "Without spin–orbit coupling, a narrow gap in r²SCAN+rVV10 of a compound of Sb, Te, Hg or Tl can be too wide as well as too narrow.", "With spin–orbit coupling a gap in r²SCAN+rVV10 is usually too narrow, so it needn't be nearer the real one than the gap without."], "caution": "Some of these results are doubtful; see the notes after them.", "values": {"formation_energy_eV_per_atom": -0.702, "energy_above_hull_meV_per_atom": 47, "cohesive_energy_eV_per_atom": 3.26, "band_gap_eV": 0.59, "gap_is_direct": false, "least_direct_gap_eV": 1.02, "density_g_per_cm3": 8.12, "volume_Å3_per_atom": 36.0, "magnetic_order": "none", "formation_energy_with_spin_orbit_eV_per_atom": -0.648, "band_gap_with_spin_orbit_eV": 0.46, "least_direct_gap_with_spin_orbit_eV": 0.69, "dimensions_of_bonding": 3, "is_polar": false, "nearest_neighbours_Å": {"Tl–Te": 3.19, "Ac–Te": 3.29, "Tl–Tl": 3.41}, "neighbours": {"Tl1": "4 Tl at 3.41 Å and 4 Te at 3.66 Å [2 more Te at 4.19 Å]", "Tl2": "3 Te (2 at 3.25 and 1 at 3.36 Å) and 2 Tl at 3.42 Å [TlTe₃, with angles of 90 and 95°; 2 more Te at 3.96 Å]", "Tl3": "5 Te at 3.19 to 3.72 Å and 2 Tl at 3.41 Å", "Ac": "6 Te (2 at 3.29 and 4 at 3.35 Å) [AcTe₆ octahedron]", "Te1": "5 Tl (2 at 3.19, 2 at 3.25 and 1 at 3.28 Å) and 1 Ac at 3.29 Å", "Te2": "2 Ac at 3.35 Å and 5 Tl at 3.36 to 3.72 Å"}, "lowest_mixture_of_other_formulas": [{"formula": "Tl9AcTe6", "space_group": "I4/m", "share_of_atoms": 0.873, "formation_energy_eV_per_atom": -0.598, "structure_is_by_analogy": true}, {"formula": "TlAc5Te8", "space_group": "I-4", "share_of_atoms": 0.127, "formation_energy_eV_per_atom": -1.781, "structure_is_by_analogy": true}], "energy_above_that_mixture_meV_per_atom": 47}, "structure": {"cell": {"a": 17.599, "b": 4.806, "c": 9.105, "beta": 110.79}, "sites": [["Tl", "2a", 0, 0, 0], ["Tl", "4i", 0.2547, 0, 0.37], ["Tl", "4i", 0.3676, 0, 0.025], ["Ac", "2c", 0, 0, 0.5], ["Te", "4i", 0.177, 0, 0.7899], ["Te", "4i", 0.4311, 0, 0.6766]], "relaxed_in": "r²SCAN+rVV10", "before_relaxation": {"source": "a calculated one from the Alexandria database", "space_group": "C2/m", "cell": {"a": 19.721, "b": 4.861, "c": 9.076, "beta": 113.06}, "sites": [["Tl", "2a", 0, 0, 0], ["Tl", "4i", 0.2914, 0, 0.4184], ["Tl", "4i", 0.3556, 0, 0.0107], ["Ac", "2c", 0, 0, 0.5], ["Te", "4i", 0.1708, 0, 0.7782], ["Te", "4i", 0.4534, 0, 0.6973]]}}, "notes_on_the_results": {"notes": ["DFT reaches this structure both by itself and after a learned potential has taken the relaxation's first steps. No distortion of lower symmetry was looked for, except any that an order of spins or orbitals brings, so the crystal may be unstable against one.", "With a gap as narrow as this crystal's, r²SCAN+rVV10 can put the wrong valley lowest, as it does in Ge.", "The crystal's relaxation moved far from the starting structure.", "Through its 4 Te, Tl1 shares edges with 6 Tl and 2 Ac, and corners with 4 Tl (Tl–Te–Tl 128°) and 4 Ac. Through its 3 Te, Tl2 shares edges with 1 Tl and 2 Ac, and corners with 10 Tl (Tl–Te–Tl 81 to 174°). Through its 5 Te, Tl3 shares edges with 6 Tl and 2 Ac, and corners with 8 Tl (Tl–Te–Tl 81 to 174°) and 3 Ac. Through its 6 Te, Ac shares edges with 10 Tl and 2 Ac, and corners with 10 Tl.", "No moments survive from a start with parallel spins.", "The band gap is indirect, from Γ to a point near k = (1, 0.44, −0.5). The least direct gap lies at the zone-boundary point k = (0, 0, 0.5). Here k is in the reciprocal axes of the conventional cell."]}, "run_times": {"relaxation_and_ground_state": ["The learned potential PET-MAD, first guess at the structure, which DFT may not use (10 atoms): 19 s on 4 vCPUs (AMD EPYC).", "Our DFT code, r²SCAN+rVV10 single point, 3 runs (10 atoms): from 43 s (36 k-points) to 1.7 min (24 k-points, spin-polarised) on 4 vCPUs (Intel Xeon), summing to 4.0 min.", "Our DFT code, r²SCAN+rVV10 single point, 2 runs (10 atoms, 128 k-points): 19 to 30 s each on 16 vCPUs (Intel Xeon).", "Our DFT code, r²SCAN+rVV10 relaxation, 4 runs (10 atoms): from 32 s (60 k-points, 2 steps) to 4.2 min (60 k-points, 18 steps) on 16 vCPUs (Intel Xeon), summing to 6.7 min.", "Our DFT code, r²SCAN+rVV10 relaxation (10 atoms, 16 k-points, 7 steps): 4.1 min on 4 vCPUs (Intel Xeon).", "Our DFT code, r²SCAN+rVV10 single point with band energies, 2 runs (10 atoms, 80 k-points): 26 s (bands at 52 k-points) and 31 s (bands at 113 k-points) on 16 vCPUs (Intel Xeon).", "Our DFT code, r²SCAN+rVV10+SOC single point with band energies, 2 runs (10 atoms, 36 k-points): 87 s (bands at 11 k-points) and 11 min (with a search for the band edges over many further k-points) on 16 vCPUs (Intel Xeon).", "Together these used 6.2 vCPU-hours."]}}